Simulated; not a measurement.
{"formula": "La5YCo3", "space_group": "C2/m", "property": "Bader charges", "method": {"name": "r²SCAN, with Bader's analysis of the density", "program": "our DFT code", "known_error": "In our tests on over 100 crystals, our DFT code's and VASP's mean charges of an element differed by 0.01 e in the median, and by about 0.3 e at most, in perchlorates, where our DFT code's match a calculation with all the electrons."}, "notes": ["Sites are numbered by element in the order of the structure's list, and are given only where an element's atoms differ by 0.05 e or more.", "A Bader charge is not an oxidation state: in a salt it's usually smaller, and in an alloy it also counts how the atoms share the space.", "Our own script averages the atoms' charges, and gives any maximum of the density on a bond between two like atoms of a non-metal or metalloid to those atoms.", "Electrons between the atoms, as in an electride, count as an atom's unless the density has a maximum there.", "The remaining notes are on the crystal's structure and ground state.", "r²SCAN puts the magnetic metals Cr, Fe and Co too low in energy beside many of their compounds, so one that has been made can seem unstable, most of all where that element is among its competing phases."], "structure": {"cell": {"a": 12.416, "b": 9.364, "c": 10.178, "beta": 115.5}, "sites": [["La", "4g", 0, 0.3099, 0], ["La", "4i", 0.1056, 0, 0.287], ["La", "4i", 0.4392, 0, 0.6246], ["La", "8j", 0.1657, 0.1863, 0.6724], ["Y", "4i", 0.233, 0, 0.039], ["Co", "2a", 0, 0, 0], ["Co", "2c", 0, 0, 0.5], ["Co", "4i", 0.3321, 0, 0.8364], ["Co", "4i", 0.3361, 0, 0.3352]], "relaxed_in": "r²SCAN", "starting_structure": "a calculated one from the Alexandria database"}, "values": {"mean_charges_e": {"La": 0.85, "Y": 1.22, "Co": -1.83}, "charges_of_unlike_sites_e": {"La1": 0.87, "La2": 0.83, "La3": 0.82, "La4": 0.87, "Co1": -2.02, "Co2": -1.67, "Co3": -1.83, "Co4": -1.81}, "mean_basin_volumes_Å3": {"La": 30.9, "Y": 24.0, "Co": 29.5}}, "ground_state": {"method": "r²SCAN", "program": "our DFT code", "energy_above_hull_meV_per_atom": 101, "magnetic_order": "none"}, "run_times": {"this_property": ["Our DFT code, r²SCAN single point with Bader charges (18 atoms, 192 k-points): 43 s on 16 vCPUs (AMD EPYC)."]}}